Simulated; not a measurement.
{"formula": "Ba3Al2SnSi", "space_group": "Imm2", "property": "relaxed structure and formation energy", "method": {"name": "r²SCAN", "program": "dft", "known_error": "On alloys and other crystals with few anions or none in our tests, it missed measured formation enthalpies by 0.05 eV per atom and volumes by 1.5% on average. Its competing phases and elements may have used any of our builds. Put on one zero, their energies agreed within 0.13 meV per atom in nine of ten, but about one magnetic run in fifty ended in another state."}, "notes": ["A learned potential took the relaxation's first steps, and DFT finished it. No distortion of lower symmetry was looked for, except any that an order of spins or orbitals brings, so the crystal may be unstable against one.", "The values with spin–orbit coupling rest on a further run, with no atom moved. All the others leave it out.", "The hull is built from a list of measured and predicted phases of these elements, in the same method. Most of those were relaxed by a learned potential and then loosely by DFT, which in a few left the potential's cell as it was.", "The states at the Fermi level are averaged over about 0.1 eV.", "A label such as Ba1 counts that element's sites, in the structure's order.", "The formation energy is relative to bcc Ba, fcc Al, grey Sn and diamond Si.", "Our list of phases has no other structure of this formula, so none was compared.", "r²SCAN puts grey tin, the reference for Sn, about 0.1 eV per atom too far below white tin, the metal (against the real difference in Mehl et al., arXiv:2010.07168). So a metal's formation energy can be about 0.1 eV too high for each Sn atom, as our fit to measured intermetallics also finds, with a wide scatter. That changes its energy above the hull only where elemental Sn is a competing phase."], "values": {"formation_energy_eV_per_atom": -0.537, "energy_above_hull_meV_per_atom": 23, "cohesive_energy_eV_per_atom": 3.57, "band_gap_eV": 0.0, "states_at_fermi_level_per_eV_per_atom": 0.36, "unenhanced_sommerfeld_coefficient_mJ_per_K2_per_mol_of_atoms": 0.85, "density_g_per_cm3": 4.29, "volume_Å3_per_atom": 33.87, "magnetic_order": "none", "formation_energy_with_spin_orbit_eV_per_atom": -0.539, "band_gap_with_spin_orbit_eV": 0.0, "states_at_fermi_level_with_spin_orbit_per_eV_per_atom": 0.36, "dimensions_of_bonding": 3, "is_polar": true, "nearest_neighbours_Å": {"Al–Al": 2.57, "Al–Si": 2.6, "Al–Sn": 2.72, "Ba–Al": 3.49, "Ba–Sn": 3.59}, "neighbours": {"Ba1": "2 Al at 3.49 Å, 4 Si at 3.57 Å, 1 Sn at 3.74 Å and 8 Ba (2 at 4.24, 4 at 4.37 and 2 at 4.46 Å)", "Ba2": "4 Sn at 3.59 Å, 1 Si at 3.68 Å, 2 Al at 3.68 Å and 8 Ba (4 at 4.37 and 4 at 4.46 Å)", "Ba3": "8 Al (4 at 3.66 and 4 at 3.67 Å), 2 Si at 3.71 Å, 2 Sn at 3.85 Å and 6 Ba (2 at 4.24 and 4 at 4.46 Å)", "Al1": "1 Al at 2.57 Å, 2 Si at 2.60 Å and 6 Ba (2 at 3.49 and 4 at 3.67 Å)", "Al2": "1 Al at 2.57 Å, 2 Sn at 2.72 Å and 6 Ba (4 at 3.66 and 2 at 3.68 Å)", "Sn": "2 Al at 2.72 Å (110° apart) and 7 Ba (4 at 3.59, 1 at 3.74 and 2 at 3.85 Å)", "Si": "2 Al at 2.60 Å (118° apart) and 7 Ba (4 at 3.57, 1 at 3.68 and 2 at 3.71 Å)"}, "lowest_mixture_of_other_formulas": [{"formula": "BaAlSi", "space_group": "P-6m2", "share_of_atoms": 0.429, "formation_energy_eV_per_atom": -0.469, "structure_is_from": "the Materials Project"}, {"formula": "Ba2Sn", "space_group": "Pnma", "share_of_atoms": 0.286, "formation_energy_eV_per_atom": -0.769, "structure_is_from": "the Materials Project"}, {"formula": "Ba3Al2Sn2", "space_group": "Immm", "share_of_atoms": 0.167, "formation_energy_eV_per_atom": -0.641, "structure_is_from": "the Materials Project"}, {"formula": "BaAl4", "space_group": "I4/mmm", "share_of_atoms": 0.119, "formation_energy_eV_per_atom": -0.28, "structure_is_from": "the Materials Project"}], "energy_above_that_mixture_meV_per_atom": 23}, "structure": {"cell": {"a": 4.46, "b": 5.221, "c": 20.36}, "sites": [["Ba", "2a", 0, 0, 0], ["Ba", "2a", 0, 0, 0.367], ["Ba", "2b", 0, 0.5, 0.6773], ["Al", "2b", 0, 0.5, 0.1134], ["Al", "2b", 0, 0.5, 0.2396], ["Sn", "2a", 0, 0, 0.8161], ["Si", "2a", 0, 0, 0.5476]], "relaxed_in": "r²SCAN", "before_relaxation": {"source": "a calculated one from the Open Quantum Materials Database", "space_group": "Imm2", "cell": {"a": 4.469, "b": 5.199, "c": 20.452}, "sites": [["Ba", "2a", 0, 0, 0], ["Ba", "2a", 0, 0, 0.3675], ["Ba", "2b", 0, 0.5, 0.6776], ["Al", "2b", 0, 0.5, 0.1132], ["Al", "2b", 0, 0.5, 0.2397], ["Sn", "2a", 0, 0, 0.8167], ["Si", "2a", 0, 0, 0.5474]]}}, "notes_on_the_results": {"notes": ["No lower state came from starting with parallel or opposed spins."]}, "run_times": {"relaxation_and_ground_state": ["The learned potential PET-MAD, first guess at the structure, which DFT may not use (7 atoms): 11 s on 4 vCPUs (AMD EPYC).", "r²SCAN single point, 8 runs (7 atoms): from 11 s (128 k-points, light settings) to 20 s (128 k-points, spin-polarised, light settings) on 4 vCPUs (AMD EPYC), summing to 2.1 min.", "r²SCAN single point, 4 runs (14 atoms, spin-polarised, light settings): from 12 s to 16 s (both of those: 120 k-points) on 16 vCPUs (AMD EPYC), summing to 58 s.", "r²SCAN relaxation (7 atoms, 160 k-points, 5 steps): 10 s on 16 vCPUs (AMD EPYC).", "r²SCAN single point with band energies (7 atoms, 240 k-points, bands at 220 k-points): 14 s on 16 vCPUs (AMD EPYC).", "r²SCAN single point with density of states (7 atoms, 144 k-points, 1,152-point k-mesh for the density of states): 15 s on 16 vCPUs (AMD EPYC).", "r²SCAN+SOC single point with density of states (7 atoms, 144 k-points, 1,152-point k-mesh for the density of states): 34 s on 16 vCPUs (AMD EPYC).", "Together these used 44 vCPU-minutes."]}}